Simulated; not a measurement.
{"formula": "ScHfPt4Ga2", "space_group": "P-6m2", "property": "Bader charges", "method": {"name": "r²SCAN, with Bader's analysis of the density", "program": "our DFT code", "known_error": "In our tests on over 100 crystals, our DFT code's and VASP's mean charges of an element differed by 0.01 e in the median, and by about 0.3 e at most, in perchlorates, where our DFT code's match a calculation with all the electrons."}, "notes": ["A Bader charge is not an oxidation state: in a salt it's usually smaller, and in an alloy it also counts how the atoms share the space.", "Our own script averages the atoms' charges, and gives any maximum of the density on a bond between two like atoms of a non-metal or metalloid to those atoms.", "Electrons between the atoms, as in an electride, count as an atom's unless the density has a maximum there.", "The values leave out spin–orbit coupling."], "structure": {"cell": {"a": 4.264, "c": 8.654}, "sites": [["Sc", "1a", 0, 0, 0], ["Hf", "1d", "1/3", "2/3", 0.5], ["Pt", "2g", 0, 0, 0.3415], ["Pt", "2h", "1/3", "2/3", 0.1642], ["Ga", "2i", "2/3", "1/3", 0.2394]], "relaxed_in": "r²SCAN", "starting_structure": "a calculated one from the Open Quantum Materials Database"}, "values": {"mean_charges_e": {"Sc": 1.73, "Hf": 1.97, "Pt": -1.24, "Ga": 0.63}, "mean_basin_volumes_Å3": {"Sc": 10.3, "Hf": 13.1, "Pt": 21.7, "Ga": 12.9}}, "ground_state": {"method": "r²SCAN", "program": "our DFT code", "energy_above_hull_meV_per_atom": 11, "magnetic_order": "none"}, "run_times": {"this_property": ["Our DFT code, r²SCAN single point with Bader charges (8 atoms, 864 k-points): 35 s on 4 vCPUs (AMD EPYC)."]}}